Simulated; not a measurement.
{"formula": "La3IrIn", "space_group": "Cm", "property": "Mössbauer parameters", "of": {"nucleus": "193Ir"}, "method": {"name": "r²SCAN", "program": "dft", "known_error": "These runs use the DFT code's usual PAW data, as the ground state did."}, "notes": ["The hyperfine field rests on the calculated magnetic order, leaves out its orbital and dipolar parts, which can be as large, and isn't given as a value. It has hardly been tested at this nucleus, and may be several times off.", "Spin–orbit coupling is left out, which can move the gradients at and beside Ir and In. In our tests it moved some heavy elements' by next to nothing, and Bi's in Bi₂Se₃ by over half.", "The gradients are those of the magnetic state, whose order, uneven filling of the orbitals or slight distortion can give a site a gradient or an asymmetry that the structure's symmetry forbids.", "Where the asymmetry is near 1, the signs and Vzz's axis say little."], "caution": "The crystal's structure or ground state is in some doubt; see the notes after the results.", "structure": {"cell": {"a": 17.122, "b": 3.964, "c": 9.023, "beta": 101.35}, "sites": [["La", "2a", 0, 0, 0], ["La", "2a", 0.0945, 0, 0.5026], ["La", "2a", 0.1996, 0, 0.1642], ["La", "2a", 0.299, 0, 0.8578], ["La", "2a", 0.4202, 0, 0.2849], ["La", "2a", 0.8011, 0, 0.5096], ["Ir", "2a", 0.5843, 0, 0.2421], ["Ir", "2a", 0.835, 0, 0.0916], ["In", "2a", 0.4591, 0, 0.6702], ["In", "2a", 0.6337, 0, 0.8303]], "relaxed_in": "r²SCAN", "starting_structure": "a calculated one from the Alexandria database"}, "values": {"sites": {"Ir1": {"isomer_shift_mm_per_s": 2.82, "quadrupole_splitting_mm_per_s": -3.02, "Vzz_1e21_V_per_m2": -19.5, "asymmetry": 0.11, "Vzz_axis": "at 79° to its shortest bond (to La)", "contact_hyperfine_field_T": null}, "Ir2": {"isomer_shift_mm_per_s": 3.0, "quadrupole_splitting_mm_per_s": -4.05, "Vzz_1e21_V_per_m2": -23.1, "asymmetry": 0.94, "Vzz_axis": "at 89° to its shortest bond (to La)", "contact_hyperfine_field_T": null}}, "mean_isomer_shift_mm_per_s": 2.91}, "ground_state": {"method": "r²SCAN", "program": "dft", "energy_above_hull_meV_per_atom": 53, "magnetic_order": "antiferromagnetic"}, "notes_on_the_results": {"notes": ["The parameters are for atoms at rest. Velocities are for the γ ray of 73 keV. The splitting has the sign of eQVzz, for the ground level's tabulated quadrupole moment Q of +751 mb (Stone, IAEA, INDC(NDS)-0833, 2021). A site's number counts its element's sites in the structure's order.", "At Ir1 the calculation gives a contact hyperfine field of size 5.7 T.", "At Ir2 the calculation gives a contact hyperfine field of size 3.4 T.", "The isomer shift is against Ir metal, from the density at the nucleus by a straight line that is fitted to the measured shifts of 7 sites. So few sites make the known error itself unsure, and five of them are complex ions, which we calculated in salts of our own choice.", "The remaining notes are on the crystal's structure and ground state.", "Another structure of this formula, one from OQMD in space group Cmmm, lies 43 meV per atom below the crystal.", "Only some starts reach its moments, and DFT often gives such a metal moments that the real one lacks, so this one's may not be real."]}, "run_times": {"this_property": ["r²SCAN single point with electric field gradients (20 atoms, 312 k-points, spin-polarised): 9.9 min on 16 vCPUs (Intel Xeon).", "r²SCAN single point with electric field gradients on a coarser k-mesh as a check (20 atoms, 168 k-points, spin-polarised): 12 min on 16 vCPUs (Intel Xeon).", "Together these used 5.7 vCPU-hours."]}}